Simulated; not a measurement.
{"material": "Er₃Si₅ on GaP(001)", "family": "semiconductors under one contact", "design": {"semiconductor": "GaP", "face": "(001)", "contact": "Er3Si5"}, "name": "Er₃Si₅ on GaP(001)", "semiconductor": "GaP", "semiconductor_face": "(001)", "contact": "Er3Si5", "contact_structure": "AlB₂ type with ordered vacancies", "contact_space_group": "P-62m", "spin": "none, so any magnetic order is left out", "terminating_element": null, "segregated_element": null, "method": "Periodic cells of alternating semiconductor and contact, each with two interfaces and its own orientation of the contact, which takes the strain. The learned potential PET-MAD chose each cell's endings and arrangement. Our DFT code then relaxed all but the semiconductor's middle in r²SCAN (PAW, 480 eV). A barrier joins r²SCAN's Fermi level to the bulk's HSE06 band edges through the electrostatic potential in that middle, with spin–orbit coupling in the valence edge. It and the interface energy are means of the cell's two interfaces. The interface energy is against the bulk semiconductor and the strained contact, whose strain energy is the learned potential's, at the chemical potentials given, and against the pure element for any added atoms. A relaxation has settled once its forces are under 0.12 eV/Å and the next step promises under 0.03 eV, or once they are under 0.35 eV/Å and two steps have gained under 0.03 eV.", "check_against_measurements": {"summary": "The calculated electron barriers were compared with 84 published values, for cleanly laid metals and a few silicides on 16 semiconductors, and their difference between two semiconductors under one contact was 0.42 eV off (root mean square), or 0.38 eV without two partly finished cases. Diamond, SiC, GaN and ZnO were then set aside, as their barriers had been 0.6 to 1.2 eV off in separate checks of changing the contact, and on the other eleven it was 0.30 eV off, against 0.58 eV for predicting none, with barriers that were 0.16 eV too low on average, and nearly 0.4 eV on ZnS, ZnTe and CdTe. The difference between two contacts on one III–V crystal was worse than predicting none, and so was that between two nitrides or other such compounds on Si or Ge. On Ge, counting a later comparison, six of the seven contacts that were calculated under 0.35 eV measure 0.49 to 0.60. The ordered alloys, InAs, GaSb, AlSb, AlP, BP, BAs, BeTe, CdSe, the polar faces of CdS, compound contacts on any of these but Si and Ge, hole barriers, interface energies and the effect of changing the face are unchecked.", "properties": {"electron barrier": {"bar": "missed, with an error in a change of 0.42 eV, against a bar of 0.40 and 1.50 for predicting no change, once two partly finished cases are counted", "least_change_taken_as_resolved": "0.45 eV"}}, "failed": {"a barrier's change between two contacts on one III–V crystal": "an error in a change of 0.22 eV, against a bar of 0.40 and 0.17 for predicting no change", "a barrier's change between two nitrides or other such compounds on Si or Ge": "an error in a change of 0.36 eV, against a bar of 0.40 and 0.26 for predicting no change"}}, "notes": ["the 4f electrons of Er are held in the core, as for a trivalent atom", "every interface is clean and at 0 K; the search lets the outer 3 to 4 Å of each crystal mix, which for a reactive metal can take up most or all of the contact, as that may be only 11 Å thick", "the search is short and can miss the lowest arrangement, and the barriers have no image lowering or band bending", "the k-mesh is shifted to leave out the zone's centre, so states at a band's very edge aren't sampled; a negative barrier means that the Fermi level lies in the band, and its size is rough", "VASP supplied the band edges' small steps from the k-mesh to the true extrema, and the spin–orbit shift", "the learned potential was given Y in place of Er"], "caution": "Some of these results are doubtful; see the notes after them.", "electron_barrier_eV": 0.7, "hole_barrier_eV": 1.53, "hse06_band_gap_eV": 2.23, "interface_energy_J_per_m2": -0.04, "values_are": "means over the cells", "cells_without_a_result": 0, "barrier_standard_error_eV": 0.13, "barrier_standard_error_is": "from the difference between a cell's two interfaces", "chemical_potentials_against_the_elements_eV": {"Ga": -0.53, "P": -0.53, "Er": -0.93, "Si": -0.56}, "cells": [{"contact_face": "(11-20)", "contact_strains_percent": [2.3, -6.4], "area_angstrom2": 89.1, "formula": "Er31Ga48P54Si39", "electron_barrier_eV": 0.73, "hole_barrier_eV": 1.5, "interface_energy_J_per_m2": -0.28, "rough_electron_barriers_at_the_semiconductors_upper_and_lower_faces_from_the_field_in_its_middle_eV": [1.11, 0.35], "k_mesh": [4, 2, 1], "largest_force_eV_per_angstrom": 0.112, "relaxation_settled": true, "thickest_mixed_layer_angstrom": 2.2, "contact_atoms": 70, "contact_atoms_over_3.6_angstrom_from_the_semiconductors": 50, "structure_from_the_learned_potential": {"lattice_angstrom": [[7.707, 0.0, 0.0], [0.0, 11.561, 0.0], [-0.006, 1.907, 39.065]], "species": ["Si", "Si", "Si", "Si", "Si", "Si", "Si", "Si", "Si", "Er", "Er", "Er", "Er", "Er", "Er", "P", "P", "P", "P", "P", "P", "Ga", "Ga", "Ga", "Ga", "Ga", "Ga", "P", "P", "P", "P", "P", "P", "Ga", "Ga", "Ga", "Ga", "Ga", "Ga", "P", "P", "P", "P", "P", "P", "Ga", "Ga", "Ga", "Ga", "Ga", "Ga", "P", "P", "P", "P", "P", "P", "Ga", "Ga", "Ga", "Ga", "Ga", "Ga", "P", "P", "P", "P", "P", "P", "Ga", "Ga", "Ga", "Ga", "Ga", "Ga", "P", "P", "P", "P", "P", "P", "Ga", "Ga", "Ga", "Ga", "Ga", "Ga", "P", "P", "P", "P", "P", "P", "Ga", "Ga", "Ga", "Ga", "Ga", "Ga", "P", "P", "P", "P", "P", "P", "Ga", "Ga", "Er", "Ga", "Ga", "Ga", "Ga", "P", "P", "P", "P", "P", "P", "Er", "Er", "Er", "Er", "Er", "Er", "Si", "Si", "Si", "Si", "Si", "Si", "Si", "Si", "Si", "Si", "Er", "Er", "Er", "Er", "Er", "Er", "Si", "Si", "Si", "Si", "Si", "Si", "Si", "Si", "Si", "Si", "Er", "Er", "Er", "Er", "Er", "Er", "Si", "Si", "Si", "Si", "Si", "Si", "Si", "Si", "Si", "Si", "Er", "Er", "Er", "Er", "Er", "Er"], "cartesian_positions_angstrom": [[3.854, 7.677, -14.05], [-0.001, 7.726, -13.878], [0.001, 0.008, -13.806], [3.855, 0.202, -13.732], [3.856, 3.609, -13.736], [0.001, 3.634, -13.736], [7.704, 5.742, -12.76], [3.852, 5.74, -12.751], [3.856, 9.628, -12.707], [5.816, 0.001, -11.572], [1.892, 0.0, -11.573], [5.806, 7.687, -11.599], [1.901, 7.688, -11.602], [1.929, 3.864, -11.517], [5.78, 3.864, -11.516], [3.853, 1.905, -10.456], [0.001, 9.623, -10.429], [0.0, 1.931, -10.431], [0.004, 5.778, -10.268], [3.856, 9.636, -10.295], [3.857, 5.806, -10.272], [5.77, 1.915, -8.886], [1.937, 1.916, -8.886], [1.849, 9.635, -8.841], [5.863, 9.635, -8.842], [5.787, 5.787, -8.759], [1.931, 5.787, -8.759], [5.778, 3.819, -7.494], [1.929, 3.819, -7.493], [5.783, 0.007, -7.509], [1.925, 0.007, -7.509], [1.922, 7.731, -7.47], [5.785, 7.731, -7.471], [3.854, -0.0, -6.124], [3.854, 3.848, -6.11], [3.854, 7.716, -6.103], [0.0, 0.006, -6.118], [-0.0, 3.847, -6.114], [0.0, 7.712, -6.094], [3.854, 1.927, -4.769], [3.854, 5.781, -4.769], [3.854, 9.634, -4.769], [0.0, 1.927, -4.769], [0.0, 5.781, -4.769], [0.0, 9.634, -4.769], [5.781, 9.634, -3.406], [5.781, 1.927, -3.406], [5.781, 5.781, -3.406], [1.927, 9.634, -3.406], [1.927, 1.927, -3.406], [1.927, 5.781, -3.406], [5.781, 0.0, -2.044], [5.781, 3.854, -2.044], [5.781, 7.708, -2.044], [1.927, 0.0, -2.044], [1.927, 3.854, -2.044], [1.927, 7.708, -2.044], [0.0, 7.708, -0.681], [0.0, 0.0, -0.681], [0.0, 3.854, -0.681], [3.854, 7.708, -0.681], [3.854, 0.0, -0.681], [3.854, 3.854, -0.681], [0.0, 9.634, 0.681], [0.0, 1.927, 0.681], [0.0, 5.781, 0.681], [3.854, 9.634, 0.681], [3.854, 1.927, 0.681], [3.854, 5.781, 0.681], [1.927, 5.781, 2.044], [1.927, 9.634, 2.044], [1.927, 1.927, 2.044], [5.781, 5.781, 2.044], [5.781, 9.634, 2.044], [5.781, 1.927, 2.044], [1.927, 7.708, 3.406], [1.927, 0.0, 3.406], [1.927, 3.854, 3.406], [5.781, 7.708, 3.406], [5.781, 0.0, 3.406], [5.781, 3.854, 3.406], [3.854, 3.854, 4.769], [3.854, 7.708, 4.769], [3.854, 0.0, 4.769], [7.708, 3.854, 4.769], [7.708, 7.708, 4.769], [7.708, 0.0, 4.769], [3.853, 5.755, 6.118], [3.854, 9.662, 6.125], [3.852, 1.922, 6.169], [7.707, 5.769, 6.124], [7.707, 9.645, 6.126], [7.705, 1.926, 6.141], [1.929, 9.666, 7.481], [5.776, 5.752, 7.475], [5.78, 9.667, 7.483], [1.932, 5.754, 7.475], [1.925, 1.924, 7.522], [5.779, 1.921, 7.523], [1.99, 7.709, 8.777], [5.717, 7.708, 8.776], [1.888, 3.862, 8.957], [5.818, 3.859, 8.955], [1.866, 11.543, 8.977], [5.842, 11.544, 8.979], [-0.001, 7.724, 10.045], [-0.001, 5.036, 10.213], [-0.003, 1.934, 10.26], [3.854, 7.703, 10.25], [0.003, 10.38, 10.316], [3.854, 11.538, 10.329], [3.855, 3.889, 10.342], [3.85, 9.582, 11.634], [3.852, 1.927, 11.621], [3.851, 5.84, 11.659], [-0.002, 3.855, 12.352], [-0.002, 0.028, 12.463], [-0.002, 7.652, 12.586], [1.842, 9.652, 13.558], [5.858, 9.651, 13.558], [1.86, 5.69, 13.618], [5.841, 5.692, 13.622], [1.887, 1.886, 13.644], [5.816, 1.886, 13.644], [3.851, 3.805, 14.72], [3.85, 11.494, 14.729], [-0.004, 3.746, 14.866], [-0.001, 7.692, 14.905], [3.85, 9.383, 15.784], [-0.005, 9.818, 15.881], [3.847, 5.835, 15.908], [-0.004, 1.713, 16.002], [3.85, 1.868, 16.03], [7.701, 5.708, 16.084], [5.767, 3.788, 17.089], [1.931, 3.787, 17.088], [5.789, 7.627, 17.155], [1.91, 7.629, 17.154], [5.737, 11.525, 17.174], [1.962, 11.526, 17.175], [7.702, 9.574, 18.236], [3.85, 9.574, 18.196], [7.701, 2.076, 18.41], [3.849, 2.078, 18.425], [7.704, 5.444, 18.47], [3.849, 5.543, 18.349], [7.702, 7.583, 19.461], [3.849, 7.611, 19.462], [7.702, 11.552, 19.476], [3.849, 11.532, 19.493], [5.776, 9.574, 20.535], [1.923, 9.574, 20.534], [5.769, 1.823, 20.655], [1.929, 1.823, 20.654], [5.761, 5.762, 20.641], [1.939, 5.762, 20.641], [7.702, 3.796, 21.539], [3.848, 3.788, 21.586], [7.702, 7.842, 21.85], [3.848, 7.86, 21.878], [7.704, 11.31, 21.86], [3.85, 11.277, 21.919], [7.702, 1.871, 22.926], [3.848, 1.849, 22.949], [7.702, 5.721, 22.908], [3.848, 5.727, 22.93], [5.799, 3.795, 24.003], [1.899, 3.794, 24.004], [5.799, 7.622, 24.081], [1.898, 7.622, 24.082], [5.8, 11.542, 24.114], [1.901, 11.54, 24.114]]}, "structure_relaxed_in_r2scan": {"lattice_angstrom": [[7.707, 0.0, 0.0], [0.0, 11.561, 0.0], [0.0, 1.868, 38.722]], "species": ["Si", "Si", "Si", "Si", "Si", "Si", "Si", "Si", "Si", "Er", "Er", "Er", "Er", "Er", "Er", "P", "P", "P", "P", "P", "P", "Ga", "Ga", "Ga", "Ga", "Ga", "Ga", "P", "P", "P", "P", "P", "P", "Ga", "Ga", "Ga", "Ga", "Ga", "Ga", "P", "P", "P", "P", "P", "P", "Ga", "Ga", "Ga", "Ga", "Ga", "Ga", "P", "P", "P", "P", "P", "P", "Ga", "Ga", "Ga", "Ga", "Ga", "Ga", "P", "P", "P", "P", "P", "P", "Ga", "Ga", "Ga", "Ga", "Ga", "Ga", "P", "P", "P", "P", "P", "P", "Ga", "Ga", "Ga", "Ga", "Ga", "Ga", "P", "P", "P", "P", "P", "P", "Ga", "Ga", "Ga", "Ga", "Ga", "Ga", "P", "P", "P", "P", "P", "P", "Ga", "Ga", "Er", "Ga", "Ga", "Ga", "Ga", "P", "P", "P", "P", "P", "P", "Er", "Er", "Er", "Er", "Er", "Er", "Si", "Si", "Si", "Si", "Si", "Si", "Si", "Si", "Si", "Si", "Er", "Er", "Er", "Er", "Er", "Er", "Si", "Si", "Si", "Si", "Si", "Si", "Si", "Si", "Si", "Si", "Er", "Er", "Er", "Er", "Er", "Er", "Si", "Si", "Si", "Si", "Si", "Si", "Si", "Si", "Si", "Si", "Er", "Er", "Er", "Er", "Er", "Er"], "cartesian_positions_angstrom": [[3.851, 7.689, -14.069], [-0.002, 7.773, -13.786], [-0.002, 0.031, -13.672], [3.851, 0.284, -13.577], [3.851, 3.623, -13.606], [-0.002, 3.646, -13.629], [7.704, 5.779, -12.667], [3.85, 5.791, -12.71], [3.851, 9.636, -12.649], [5.813, 0.019, -11.514], [1.891, 0.02, -11.514], [5.791, 7.696, -11.591], [1.912, 7.696, -11.591], [1.925, 3.851, -11.499], [5.778, 3.852, -11.499], [3.852, 1.91, -10.434], [-0.002, 9.622, -10.419], [-0.002, 1.932, -10.408], [0.0, 5.776, -10.348], [3.852, 9.638, -10.326], [3.854, 5.798, -10.374], [5.768, 1.918, -8.896], [1.936, 1.918, -8.895], [1.828, 9.635, -8.874], [5.878, 9.635, -8.874], [5.778, 5.765, -8.851], [1.929, 5.765, -8.851], [5.78, 3.834, -7.504], [1.928, 3.835, -7.504], [5.783, -0.002, -7.513], [1.923, -0.002, -7.513], [1.926, 7.707, -7.511], [5.782, 7.707, -7.511], [3.853, -0.006, -6.142], [3.854, 3.853, -6.13], [3.854, 7.712, -6.132], [-0.001, 0.002, -6.136], [-0.0, 3.852, -6.132], [-0.0, 7.704, -6.127], [3.854, 1.927, -4.769], [3.854, 5.781, -4.769], [3.854, 9.634, -4.769], [0.0, 1.927, -4.769], [0.0, 5.781, -4.769], [0.0, 9.634, -4.769], [5.781, 9.634, -3.406], [5.781, 1.927, -3.406], [5.781, 5.781, -3.406], [1.927, 9.634, -3.406], [1.927, 1.927, -3.406], [1.927, 5.781, -3.406], [5.781, 0.0, -2.044], [5.781, 3.854, -2.044], [5.781, 7.708, -2.044], [1.927, 0.0, -2.044], [1.927, 3.854, -2.044], [1.927, 7.708, -2.044], [0.0, 7.708, -0.681], [0.0, 0.0, -0.681], [0.0, 3.854, -0.681], [3.854, 7.708, -0.681], [3.854, 0.0, -0.681], [3.854, 3.854, -0.681], [0.0, 9.634, 0.681], [0.0, 1.927, 0.681], [0.0, 5.781, 0.681], [3.854, 9.634, 0.681], [3.854, 1.927, 0.681], [3.854, 5.781, 0.681], [1.927, 5.781, 2.044], [1.927, 9.634, 2.044], [1.927, 1.927, 2.044], [5.781, 5.781, 2.044], [5.781, 9.634, 2.044], [5.781, 1.927, 2.044], [1.927, 7.708, 3.406], [1.927, 0.0, 3.406], [1.927, 3.854, 3.406], [5.781, 7.708, 3.406], [5.781, 0.0, 3.406], [5.781, 3.854, 3.406], [3.854, 3.854, 4.769], [3.854, 7.708, 4.769], [3.854, 0.0, 4.769], [7.708, 3.854, 4.769], [7.708, 7.708, 4.769], [7.708, 0.0, 4.769], [3.854, 5.755, 6.137], [3.854, 9.661, 6.134], [3.854, 1.92, 6.171], [7.707, 5.77, 6.135], [7.707, 9.644, 6.138], [7.708, 1.925, 6.149], [1.931, 9.662, 7.515], [5.781, 5.75, 7.515], [5.776, 9.662, 7.515], [1.927, 5.75, 7.514], [1.921, 1.922, 7.55], [5.787, 1.922, 7.551], [1.987, 7.706, 8.821], [5.721, 7.706, 8.822], [1.872, 3.845, 8.991], [5.836, 3.845, 8.992], [1.862, 11.554, 9.006], [5.845, 11.554, 9.007], [0.0, 7.829, 10.08], [0.001, 5.108, 10.272], [0.001, 1.96, 10.356], [3.853, 7.696, 10.309], [0.0, 10.424, 10.373], [3.854, 11.536, 10.368], [3.854, 3.874, 10.369], [3.852, 9.575, 11.685], [3.851, 1.928, 11.658], [3.852, 5.824, 11.702], [-0.002, 3.837, 12.482], [-0.002, 0.046, 12.53], [-0.002, 7.66, 12.582], [1.836, 9.65, 13.594], [5.868, 9.65, 13.595], [1.85, 5.722, 13.637], [5.854, 5.722, 13.637], [1.909, 1.868, 13.676], [5.795, 1.868, 13.676], [3.852, 3.811, 14.733], [3.852, 11.499, 14.686], [-0.002, 3.732, 14.865], [-0.002, 7.706, 14.886], [3.851, 9.368, 15.75], [-0.002, 9.861, 15.839], [3.852, 5.87, 15.861], [-0.002, 1.701, 15.998], [3.852, 1.86, 15.978], [7.705, 5.707, 16.062], [5.76, 3.788, 17.004], [1.943, 3.788, 17.004], [5.799, 7.639, 17.079], [1.904, 7.638, 17.079], [5.729, 11.528, 17.121], [1.974, 11.528, 17.121], [7.705, 9.588, 18.158], [3.852, 9.581, 18.112], [7.705, 2.189, 18.394], [3.852, 2.111, 18.371], [7.706, 5.348, 18.426], [3.852, 5.52, 18.273], [7.706, 7.561, 19.317], [3.852, 7.609, 19.346], [7.705, 11.589, 19.343], [3.852, 11.543, 19.386], [5.786, 9.573, 20.379], [1.918, 9.573, 20.379], [5.765, 1.799, 20.552], [1.938, 1.799, 20.552], [5.755, 5.782, 20.514], [1.948, 5.782, 20.514], [7.705, 3.792, 21.288], [3.852, 3.789, 21.428], [7.705, 7.827, 21.672], [3.851, 7.884, 21.727], [7.705, 11.317, 21.709], [3.852, 11.26, 21.765], [7.705, 1.882, 22.745], [3.852, 1.848, 22.797], [7.705, 5.696, 22.721], [3.851, 5.729, 22.758], [5.796, 3.789, 23.796], [1.908, 3.789, 23.796], [5.812, 7.595, 23.893], [1.89, 7.595, 23.893], [5.802, 11.54, 23.923], [1.901, 11.54, 23.923]]}}, {"contact_face": "(11-21)", "contact_strains_percent": [3.8, -3.5], "area_angstrom2": 59.4, "formula": "Er20Ga32P36Si24", "electron_barrier_eV": 0.57, "hole_barrier_eV": 1.66, "interface_energy_J_per_m2": 0.26, "rough_electron_barriers_at_the_semiconductors_upper_and_lower_faces_from_the_field_in_its_middle_eV": [0.67, 0.48], "k_mesh": [4, 4, 1], "largest_force_eV_per_angstrom": 0.056, "relaxation_settled": true, "thickest_mixed_layer_angstrom": 0.0, "contact_atoms": 44, "contact_atoms_over_3.6_angstrom_from_the_semiconductors": 33, "structure_from_the_learned_potential": {"lattice_angstrom": [[7.707, 0.0, 0.0], [0.0, 7.707, 0.0], [-0.384, -1.234, 38.709]], "species": ["Si", "Si", "Er", "Er", "Er", "Si", "Si", "Si", "Si", "Er", "Er", "Er", "Er", "P", "P", "P", "P", "Ga", "Ga", "Ga", "Ga", "P", "P", "P", "P", "Ga", "Ga", "Ga", "Ga", "P", "P", "P", "P", "Ga", "Ga", "Ga", "Ga", "P", "P", "P", "P", "Ga", "Ga", "Ga", "Ga", "P", "P", "P", "P", "Ga", "Ga", "Ga", "Ga", "P", "P", "P", "P", "Ga", "Ga", "Ga", "Ga", "P", "P", "P", "P", "Ga", "Ga", "Ga", "Ga", "P", "P", "P", "P", "Ga", "Ga", "Ga", "Ga", "P", "P", "P", "P", "Er", "Er", "Er", "Er", "Si", "Si", "Si", "Si", "Si", "Er", "Er", "Er", "Si", "Si", "Si", "Si", "Si", "Er", "Er", "Er", "Si", "Si", "Si", "Si", "Si", "Er", "Er", "Er", "Si", "Si", "Si"], "cartesian_positions_angstrom": [[1.04, 1.664, -15.03], [6.28, 4.261, -15.013], [5.789, 1.254, -14.824], [3.324, 3.818, -14.772], [0.691, 6.45, -14.678], [5.468, 6.198, -13.942], [2.869, 0.634, -14.0], [0.522, 3.627, -13.893], [4.026, 2.064, -12.576], [5.987, 3.993, -11.962], [1.964, 3.866, -11.364], [5.805, 7.699, -11.356], [1.99, 0.06, -11.27], [0.032, 5.798, -10.44], [3.871, 5.777, -10.441], [7.712, 1.964, -10.43], [3.851, 1.937, -10.209], [5.79, 5.747, -8.886], [1.959, 5.776, -8.841], [5.87, 1.959, -8.82], [1.814, 1.929, -8.767], [5.788, 7.693, -7.522], [1.914, 7.688, -7.475], [1.924, 3.868, -7.477], [5.792, 3.869, -7.492], [3.864, 3.854, -6.107], [3.87, 0.002, -6.118], [-0.005, 3.863, -6.096], [-0.021, -0.007, -6.104], [3.854, 5.781, -4.769], [3.854, 1.927, -4.769], [0.0, 5.781, -4.769], [0.0, 1.927, -4.769], [5.781, 1.927, -3.406], [5.781, 5.781, -3.406], [1.927, 1.927, -3.406], [1.927, 5.781, -3.406], [5.781, 3.854, -2.044], [5.781, 0.0, -2.044], [1.927, 3.854, -2.044], [1.927, 0.0, -2.044], [0.0, 0.0, -0.681], [0.0, 3.854, -0.681], [3.854, 0.0, -0.681], [3.854, 3.854, -0.681], [0.0, 1.927, 0.681], [0.0, 5.781, 0.681], [3.854, 1.927, 0.681], [3.854, 5.781, 0.681], [1.927, 5.781, 2.044], [1.927, 1.927, 2.044], [5.781, 5.781, 2.044], [5.781, 1.927, 2.044], [1.927, 0.0, 3.406], [1.927, 3.854, 3.406], [5.781, 0.0, 3.406], [5.781, 3.854, 3.406], [3.854, 3.854, 4.769], [3.854, 0.0, 4.769], [7.708, 3.854, 4.769], [7.708, 0.0, 4.769], [3.868, 5.786, 6.152], [3.872, 1.917, 6.139], [7.692, 5.786, 6.141], [7.691, 1.922, 6.149], [1.935, 1.946, 7.445], [1.919, 5.751, 7.454], [5.79, 5.791, 7.524], [5.774, 1.92, 7.525], [1.897, 7.708, 8.799], [1.931, 3.838, 8.831], [5.803, 3.857, 8.875], [5.782, 7.712, 8.965], [3.858, 3.982, 10.169], [3.721, 7.65, 10.193], [0.023, 3.813, 10.206], [0.114, -0.002, 10.27], [3.787, 2.041, 11.667], [0.015, 5.685, 11.699], [3.765, 5.766, 11.787], [0.017, 1.969, 11.85], [5.724, 0.086, 12.314], [1.889, 3.763, 12.87], [5.723, 4.052, 13.132], [1.865, 7.411, 13.509], [3.938, 1.679, 14.006], [7.051, 6.431, 14.298], [2.653, 4.964, 15.42], [5.686, 2.276, 15.586], [-0.06, 0.403, 15.934], [4.833, 7.134, 16.007], [7.493, 4.651, 16.355], [2.402, 2.051, 16.333], [4.578, 4.188, 16.559], [1.901, 6.862, 16.616], [0.157, 2.403, 18.082], [5.355, 5.522, 18.458], [3.299, 7.6, 18.482], [2.502, 4.76, 18.685], [0.067, 7.312, 18.864], [5.065, 2.322, 18.801], [2.124, 1.822, 19.276], [7.293, 4.383, 19.296], [5.398, -0.047, 20.458], [2.932, 3.18, 21.112], [0.942, 5.182, 21.178], [0.094, 2.36, 21.426], [5.349, 4.932, 21.442], [2.669, 7.596, 21.464], [7.374, 7.132, 21.778], [4.88, 1.938, 21.769], [3.184, 5.371, 23.296]]}, "structure_relaxed_in_r2scan": {"lattice_angstrom": [[7.707, 0.0, 0.0], [0.0, 7.707, 0.0], [-0.378, -1.187, 38.493]], "species": ["Si", "Si", "Er", "Er", "Er", "Si", "Si", "Si", "Si", "Er", "Er", "Er", "Er", "P", "P", "P", "P", "Ga", "Ga", "Ga", "Ga", "P", "P", "P", "P", "Ga", "Ga", "Ga", "Ga", "P", "P", "P", "P", "Ga", "Ga", "Ga", "Ga", "P", "P", "P", "P", "Ga", "Ga", "Ga", "Ga", "P", "P", "P", "P", "Ga", "Ga", "Ga", "Ga", "P", "P", "P", "P", "Ga", "Ga", "Ga", "Ga", "P", "P", "P", "P", "Ga", "Ga", "Ga", "Ga", "P", "P", "P", "P", "Ga", "Ga", "Ga", "Ga", "P", "P", "P", "P", "Er", "Er", "Er", "Er", "Si", "Si", "Si", "Si", "Si", "Er", "Er", "Er", "Si", "Si", "Si", "Si", "Si", "Er", "Er", "Er", "Si", "Si", "Si", "Si", "Si", "Er", "Er", "Er", "Si", "Si", "Si"], "cartesian_positions_angstrom": [[1.112, 1.642, -14.973], [6.387, 4.281, -14.96], [5.88, 1.251, -14.83], [3.415, 3.77, -14.717], [0.812, 6.441, -14.693], [5.534, 6.18, -13.874], [3.001, 0.63, -14.041], [0.616, 3.622, -13.832], [4.101, 2.061, -12.552], [6.105, 3.988, -12.021], [2.022, 3.835, -11.354], [5.837, 7.659, -11.419], [2.041, 0.033, -11.406], [0.074, 5.806, -10.463], [3.88, 5.768, -10.517], [7.725, 1.943, -10.45], [3.816, 1.868, -10.219], [5.82, 5.772, -8.946], [1.984, 5.812, -8.885], [5.845, 1.944, -8.876], [1.81, 1.885, -8.805], [5.79, 7.699, -7.523], [1.911, 7.685, -7.454], [1.912, 3.868, -7.52], [5.785, 3.875, -7.537], [3.855, 3.852, -6.154], [3.874, 0.002, -6.133], [-0.009, 3.865, -6.14], [-0.025, -0.01, -6.116], [3.854, 5.781, -4.769], [3.854, 1.927, -4.769], [0.0, 5.781, -4.769], [0.0, 1.927, -4.769], [5.781, 1.927, -3.406], [5.781, 5.781, -3.406], [1.927, 1.927, -3.406], [1.927, 5.781, -3.406], [5.781, 3.854, -2.044], [5.781, 0.0, -2.044], [1.927, 3.854, -2.044], [1.927, 0.0, -2.044], [0.0, 0.0, -0.681], [0.0, 3.854, -0.681], [3.854, 0.0, -0.681], [3.854, 3.854, -0.681], [0.0, 1.927, 0.681], [0.0, 5.781, 0.681], [3.854, 1.927, 0.681], [3.854, 5.781, 0.681], [1.927, 5.781, 2.044], [1.927, 1.927, 2.044], [5.781, 5.781, 2.044], [5.781, 1.927, 2.044], [1.927, 0.0, 3.406], [1.927, 3.854, 3.406], [5.781, 0.0, 3.406], [5.781, 3.854, 3.406], [3.854, 3.854, 4.769], [3.854, 0.0, 4.769], [7.708, 3.854, 4.769], [7.708, 0.0, 4.769], [3.857, 5.782, 6.146], [3.858, 1.92, 6.141], [7.674, 5.784, 6.133], [7.673, 1.927, 6.139], [1.908, 1.961, 7.468], [1.903, 5.731, 7.469], [5.771, 5.798, 7.556], [5.763, 1.916, 7.559], [1.88, 7.699, 8.779], [1.881, 3.842, 8.865], [5.756, 3.861, 8.894], [5.778, 7.711, 8.982], [3.819, 3.956, 10.231], [3.684, 7.7, 10.203], [-0.051, 3.8, 10.278], [0.135, -0.033, 10.3], [3.706, 2.037, 11.722], [-0.006, 5.712, 11.805], [3.704, 5.804, 11.719], [-0.015, 1.901, 11.77], [5.696, 0.1, 12.288], [1.741, 3.651, 12.978], [5.264, 4.291, 13.566], [1.993, 7.263, 13.574], [4.002, 1.627, 14.029], [7.082, 6.364, 14.197], [2.763, 4.926, 15.315], [5.797, 2.266, 15.649], [0.07, 0.362, 15.79], [4.923, 7.158, 16.008], [7.558, 4.698, 16.324], [2.508, 2.02, 16.323], [4.667, 4.199, 16.552], [2.002, 6.836, 16.543], [0.22, 2.414, 17.961], [5.438, 5.59, 18.408], [3.365, 7.634, 18.406], [2.562, 4.76, 18.583], [0.187, 7.33, 18.776], [5.137, 2.374, 18.752], [2.18, 1.832, 19.2], [7.36, 4.396, 19.194], [5.526, 0.019, 20.401], [3.018, 3.231, 20.982], [1.011, 5.208, 21.006], [0.162, 2.356, 21.27], [5.47, 4.969, 21.318], [2.742, 7.628, 21.362], [7.476, 7.149, 21.642], [4.946, 2.001, 21.662], [3.269, 5.352, 23.072]]}}, {"contact_face": "(11-20)", "contact_strains_percent": [2.3, -6.4], "area_angstrom2": 89.1, "formula": "Er31Ga48P52Si39", "electron_barrier_eV": 0.8, "hole_barrier_eV": 1.44, "interface_energy_J_per_m2": -0.11, "rough_electron_barriers_at_the_semiconductors_upper_and_lower_faces_from_the_field_in_its_middle_eV": [0.74, 0.85], "k_mesh": [4, 2, 1], "largest_force_eV_per_angstrom": 0.047, "relaxation_settled": true, "thickest_mixed_layer_angstrom": 2.2, "contact_atoms": 70, "contact_atoms_over_3.6_angstrom_from_the_semiconductors": 50, "structure_from_the_learned_potential": {"lattice_angstrom": [[0.0, 7.707, 0.0], [-11.561, 0.0, 0.0], [-4.249, -3.854, 38.437]], "species": ["Si", "Si", "Si", "Si", "Si", "Si", "Si", "Si", "Si", "Si", "Er", "Er", "Er", "Er", "Er", "Er", "P", "P", "P", "P", "P", "Ga", "Ga", "Ga", "Ga", "Ga", "Ga", "Er", "P", "P", "P", "P", "P", "P", "Ga", "Ga", "Ga", "Ga", "Ga", "Ga", "P", "P", "P", "P", "P", "P", "Ga", "Ga", "Ga", "Ga", "Ga", "Ga", "P", "P", "P", "P", "P", "P", "Ga", "Ga", "Ga", "Ga", "Ga", "Ga", "P", "P", "P", "P", "P", "P", "Ga", "Ga", "Ga", "Ga", "Ga", "Ga", "P", "P", "P", "P", "P", "P", "Ga", "Ga", "Ga", "Ga", "Ga", "Ga", "P", "P", "P", "P", "P", "P", "Ga", "Ga", "Ga", "Ga", "Ga", "Ga", "P", "P", "P", "P", "P", "P", "Ga", "Ga", "Ga", "Ga", "Ga", "Ga", "P", "P", "P", "P", "P", "Er", "Er", "Er", "Er", "Er", "Er", "Si", "Si", "Si", "Si", "Si", "Si", "Si", "Si", "Si", "Er", "Er", "Er", "Er", "Er", "Er", "Si", "Si", "Si", "Si", "Si", "Si", "Si", "Si", "Si", "Si", "Er", "Er", "Er", "Er", "Er", "Er", "Si", "Si", "Si", "Si", "Si", "Si", "Si", "Si", "Si", "Si", "Er", "Er", "Er", "Er", "Er", "Er"], "cartesian_positions_angstrom": [[-9.303, 1.935, -14.249], [-9.237, 5.788, -14.422], [-5.1, 1.932, -14.017], [-1.759, 1.933, -13.929], [-5.208, 5.788, -14.104], [-1.725, 5.786, -13.946], [-7.274, 1.932, -13.15], [-11.144, 5.788, -12.974], [-7.285, 5.788, -13.055], [-11.237, 1.934, -12.759], [-5.367, 3.911, -11.86], [-5.372, -0.041, -11.854], [-9.193, 3.896, -11.848], [-9.193, -0.023, -11.85], [-1.6, 3.897, -11.685], [-1.603, 7.677, -11.684], [-7.11, 1.943, -10.9], [-3.542, 1.932, -10.628], [-3.682, 5.786, -10.478], [-11.447, 5.787, -10.316], [-7.679, 5.793, -10.258], [-10.967, 1.93, -10.244], [-5.664, 5.782, -8.955], [-1.668, 1.928, -9.012], [-9.552, 5.779, -8.757], [-1.837, 5.781, -8.838], [-5.252, 1.932, -9.019], [-8.366, 1.913, -8.602], [-9.704, 3.862, -7.45], [-5.772, 3.817, -7.604], [-9.712, -0.019, -7.442], [-5.777, 0.039, -7.604], [-1.922, 3.81, -7.549], [-1.925, 0.044, -7.55], [-7.767, 3.893, -6.108], [-7.767, -0.039, -6.105], [-3.846, 3.84, -6.142], [-3.849, 0.017, -6.142], [-0.042, 3.856, -6.1], [-0.05, -0.001, -6.097], [-7.708, 5.781, -4.769], [-7.708, 1.927, -4.769], [-3.854, 5.781, -4.769], [-3.854, 1.927, -4.769], [0.0, 5.781, -4.769], [0.0, 1.927, -4.769], [-5.781, 1.927, -3.406], [-5.781, 5.781, -3.406], [-1.927, 1.927, -3.406], [-1.927, 5.781, -3.406], [-9.634, 1.927, -3.406], [-9.634, 5.781, -3.406], [-5.781, 3.854, -2.044], [-5.781, 0.0, -2.044], [-1.927, 3.854, -2.044], [-1.927, 0.0, -2.044], [-9.634, 3.854, -2.044], [-9.634, 0.0, -2.044], [-3.854, 0.0, -0.681], [-3.854, 3.854, -0.681], [0.0, 0.0, -0.681], [0.0, 3.854, -0.681], [-7.708, 0.0, -0.681], [-7.708, 3.854, -0.681], [-3.854, 1.927, 0.681], [-3.854, 5.781, 0.681], [0.0, 1.927, 0.681], [0.0, 5.781, 0.681], [-7.708, 1.927, 0.681], [-7.708, 5.781, 0.681], [-1.927, 5.781, 2.044], [-1.927, 1.927, 2.044], [-9.634, 5.781, 2.044], [-9.634, 1.927, 2.044], [-5.781, 5.781, 2.044], [-5.781, 1.927, 2.044], [-1.927, 0.0, 3.406], [-1.927, 3.854, 3.406], [-9.634, 0.0, 3.406], [-9.634, 3.854, 3.406], [-5.781, 0.0, 3.406], [-5.781, 3.854, 3.406], [0.0, 3.854, 4.769], [0.0, 0.0, 4.769], [-7.708, 3.854, 4.769], [-7.708, 0.0, 4.769], [-3.854, 3.854, 4.769], [-3.854, 0.0, 4.769], [0.022, 5.779, 6.147], [0.005, 1.926, 6.14], [-7.72, 5.78, 6.129], [-7.709, 1.926, 6.144], [-3.866, 5.78, 6.149], [-3.859, 1.926, 6.135], [-1.93, 1.928, 7.464], [-1.916, 5.782, 7.46], [-5.816, 5.778, 7.49], [-5.777, 1.926, 7.492], [-9.636, 1.927, 7.502], [-9.61, 5.778, 7.521], [-1.917, -0.002, 8.84], [-1.917, 3.858, 8.84], [-9.566, 7.71, 8.895], [-5.861, 7.701, 8.872], [-9.563, 3.847, 8.898], [-5.863, 3.855, 8.876], [-3.884, 7.618, 10.104], [-3.885, 3.947, 10.104], [-11.534, 3.849, 10.158], [-11.535, 0.008, 10.159], [-7.7, 0.466, 10.396], [-7.7, 3.365, 10.405], [-3.92, 1.93, 11.564], [-11.55, 5.782, 11.715], [-11.541, 1.929, 11.73], [-3.866, 5.784, 11.722], [-7.712, 5.788, 11.772], [-1.927, 7.665, 12.791], [-1.926, 3.904, 12.791], [-9.613, 3.867, 12.789], [-5.808, 3.875, 12.825], [-9.616, 7.706, 12.79], [-5.803, 7.695, 12.83], [-7.722, 1.932, 13.867], [-3.797, 1.93, 13.969], [-7.718, 5.787, 14.024], [-1.628, 1.931, 14.918], [-1.904, 5.784, 15.024], [-9.828, 5.786, 15.013], [-5.618, 5.785, 15.058], [-9.767, 1.932, 15.048], [-5.786, 1.931, 15.18], [-7.718, 3.858, 16.184], [-7.718, 0.005, 16.183], [-3.861, 3.851, 16.254], [-3.86, 0.01, 16.253], [-11.529, 3.872, 16.289], [-11.53, -0.009, 16.288], [-1.927, 5.784, 17.326], [-1.935, 1.931, 17.306], [-9.445, 5.784, 17.432], [-9.439, 1.93, 17.464], [-5.981, 5.785, 17.463], [-6.064, 1.931, 17.583], [-11.513, 5.787, 18.564], [-11.515, 1.932, 18.556], [-3.895, 5.786, 18.566], [-3.91, 1.932, 18.567], [-1.929, 3.853, 19.637], [-1.929, 0.011, 19.636], [-9.651, 3.866, 19.706], [-9.651, -0.002, 19.706], [-5.714, 3.873, 19.756], [-5.714, -0.009, 19.756], [-7.694, 5.785, 20.674], [-7.678, 1.932, 20.613], [-3.642, 5.786, 20.983], [-3.636, 1.931, 20.997], [-0.192, 5.786, 20.945], [-0.193, 1.931, 20.944], [-5.764, 5.787, 22.053], [-5.764, 1.934, 22.03], [-9.629, 5.787, 22.011], [-9.612, 1.933, 21.952], [-7.687, 3.85, 23.071], [-7.688, 0.018, 23.071], [-3.924, 3.872, 23.233], [-3.924, -0.006, 23.234], [-11.52, 3.858, 23.137], [-11.518, 0.009, 23.137]]}, "structure_relaxed_in_r2scan": {"lattice_angstrom": [[0.0, 7.707, 0.0], [-11.561, 0.0, 0.0], [-4.36, -3.853, 38.232]], "species": ["Si", "Si", "Si", "Si", "Si", "Si", "Si", "Si", "Si", "Si", "Er", "Er", "Er", "Er", "Er", "Er", "P", "P", "P", "P", "P", "Ga", "Ga", "Ga", "Ga", "Ga", "Ga", "Er", "P", "P", "P", "P", "P", "P", "Ga", "Ga", "Ga", "Ga", "Ga", "Ga", "P", "P", "P", "P", "P", "P", "Ga", "Ga", "Ga", "Ga", "Ga", "Ga", "P", "P", "P", "P", "P", "P", "Ga", "Ga", "Ga", "Ga", "Ga", "Ga", "P", "P", "P", "P", "P", "P", "Ga", "Ga", "Ga", "Ga", "Ga", "Ga", "P", "P", "P", "P", "P", "P", "Ga", "Ga", "Ga", "Ga", "Ga", "Ga", "P", "P", "P", "P", "P", "P", "Ga", "Ga", "Ga", "Ga", "Ga", "Ga", "P", "P", "P", "P", "P", "P", "Ga", "Ga", "Ga", "Ga", "Ga", "Ga", "P", "P", "P", "P", "P", "Er", "Er", "Er", "Er", "Er", "Er", "Si", "Si", "Si", "Si", "Si", "Si", "Si", "Si", "Si", "Er", "Er", "Er", "Er", "Er", "Er", "Si", "Si", "Si", "Si", "Si", "Si", "Si", "Si", "Si", "Si", "Er", "Er", "Er", "Er", "Er", "Er", "Si", "Si", "Si", "Si", "Si", "Si", "Si", "Si", "Si", "Si", "Er", "Er", "Er", "Er", "Er", "Er"], "cartesian_positions_angstrom": [[-9.249, 1.933, -14.366], [-9.124, 5.787, -14.432], [-5.083, 1.933, -13.994], [-1.65, 1.932, -13.867], [-5.13, 5.787, -14.079], [-1.628, 5.786, -13.867], [-7.279, 1.932, -13.166], [-11.013, 5.787, -12.918], [-7.205, 5.785, -13.031], [-11.138, 1.934, -12.775], [-5.332, 3.868, -11.853], [-5.335, -0.002, -11.851], [-9.106, 3.875, -11.952], [-9.106, -0.008, -11.954], [-1.52, 3.894, -11.676], [-1.519, 7.678, -11.677], [-7.049, 1.937, -10.874], [-3.499, 1.931, -10.639], [-3.727, 5.785, -10.507], [-11.577, 5.782, -10.253], [-7.776, 5.79, -10.289], [-10.945, 1.926, -10.318], [-5.713, 5.783, -9.009], [-1.633, 1.929, -9.022], [-9.645, 5.782, -8.803], [-1.923, 5.782, -8.831], [-5.289, 1.93, -9.026], [-8.498, 1.923, -8.686], [-9.7, 3.883, -7.444], [-5.768, 3.836, -7.603], [-9.703, -0.031, -7.439], [-5.769, 0.022, -7.603], [-1.942, 3.806, -7.54], [-1.943, 0.05, -7.54], [-7.739, 3.881, -6.138], [-7.74, -0.027, -6.136], [-3.854, 3.841, -6.153], [-3.855, 0.013, -6.153], [-0.051, 3.854, -6.118], [-0.054, 0.0, -6.117], [-7.708, 5.781, -4.769], [-7.708, 1.927, -4.769], [-3.854, 5.781, -4.769], [-3.854, 1.927, -4.769], [0.0, 5.781, -4.769], [0.0, 1.927, -4.769], [-5.781, 1.927, -3.406], [-5.781, 5.781, -3.406], [-1.927, 1.927, -3.406], [-1.927, 5.781, -3.406], [-9.634, 1.927, -3.406], [-9.634, 5.781, -3.406], [-5.781, 3.854, -2.044], [-5.781, 0.0, -2.044], [-1.927, 3.854, -2.044], [-1.927, 0.0, -2.044], [-9.634, 3.854, -2.044], [-9.634, 0.0, -2.044], [-3.854, 0.0, -0.681], [-3.854, 3.854, -0.681], [0.0, 0.0, -0.681], [0.0, 3.854, -0.681], [-7.708, 0.0, -0.681], [-7.708, 3.854, -0.681], [-3.854, 1.927, 0.681], [-3.854, 5.781, 0.681], [0.0, 1.927, 0.681], [0.0, 5.781, 0.681], [-7.708, 1.927, 0.681], [-7.708, 5.781, 0.681], [-1.927, 5.781, 2.044], [-1.927, 1.927, 2.044], [-9.634, 5.781, 2.044], [-9.634, 1.927, 2.044], [-5.781, 5.781, 2.044], [-5.781, 1.927, 2.044], [-1.927, 0.0, 3.406], [-1.927, 3.854, 3.406], [-9.634, 0.0, 3.406], [-9.634, 3.854, 3.406], [-5.781, 0.0, 3.406], [-5.781, 3.854, 3.406], [0.0, 3.854, 4.769], [0.0, 0.0, 4.769], [-7.708, 3.854, 4.769], [-7.708, 0.0, 4.769], [-3.854, 3.854, 4.769], [-3.854, 0.0, 4.769], [0.031, 5.78, 6.153], [0.008, 1.927, 6.147], [-7.712, 5.78, 6.134], [-7.705, 1.927, 6.15], [-3.868, 5.78, 6.156], [-3.856, 1.927, 6.139], [-1.93, 1.928, 7.496], [-1.914, 5.781, 7.482], [-5.816, 5.779, 7.533], [-5.766, 1.927, 7.525], [-9.636, 1.927, 7.535], [-9.598, 5.779, 7.556], [-1.919, -0.002, 8.868], [-1.919, 3.858, 8.869], [-9.553, 7.712, 8.924], [-5.852, 7.707, 8.908], [-9.551, 3.848, 8.926], [-5.854, 3.852, 8.91], [-3.885, 7.607, 10.161], [-3.885, 3.958, 10.161], [-11.522, 3.847, 10.184], [-11.523, 0.011, 10.185], [-7.692, 0.56, 10.432], [-7.692, 3.285, 10.44], [-3.92, 1.93, 11.627], [-11.56, 5.784, 11.71], [-11.522, 1.93, 11.725], [-3.865, 5.784, 11.739], [-7.689, 5.789, 11.822], [-1.933, 7.678, 12.779], [-1.932, 3.893, 12.778], [-9.586, 3.903, 12.819], [-5.82, 3.891, 12.878], [-9.589, 7.672, 12.823], [-5.818, 7.684, 12.88], [-7.742, 1.932, 13.854], [-3.777, 1.933, 13.954], [-7.717, 5.788, 14.044], [-1.54, 1.932, 14.845], [-1.928, 5.786, 14.955], [-9.85, 5.787, 14.996], [-5.587, 5.787, 15.041], [-9.802, 1.934, 15.017], [-5.797, 1.934, 15.132], [-7.709, 3.852, 16.137], [-7.709, 0.014, 16.138], [-3.866, 3.83, 16.217], [-3.865, 0.036, 16.216], [-11.54, 3.874, 16.27], [-11.54, -0.007, 16.27], [-1.948, 5.787, 17.243], [-1.933, 1.933, 17.208], [-9.412, 5.787, 17.384], [-9.394, 1.933, 17.404], [-6.018, 5.787, 17.436], [-6.062, 1.933, 17.517], [-11.517, 5.787, 18.466], [-11.505, 1.933, 18.444], [-3.91, 5.787, 18.482], [-3.893, 1.933, 18.472], [-1.939, 3.851, 19.52], [-1.939, 0.015, 19.52], [-9.675, 3.868, 19.601], [-9.675, -0.002, 19.601], [-5.687, 3.864, 19.667], [-5.687, 0.002, 19.667], [-7.688, 5.787, 20.525], [-7.674, 1.934, 20.474], [-3.66, 5.787, 20.887], [-3.668, 1.933, 20.892], [-0.184, 5.787, 20.815], [-0.186, 1.933, 20.805], [-5.787, 5.787, 21.921], [-5.79, 1.933, 21.925], [-9.624, 5.787, 21.856], [-9.6, 1.933, 21.804], [-7.709, 3.846, 22.927], [-7.709, 0.02, 22.926], [-3.988, 3.85, 23.112], [-3.988, 0.016, 23.112], [-11.499, 3.85, 22.974], [-11.498, 0.016, 22.974]]}}], "notes_on_the_results": {"known_limit": "Where our DFT code holds a lanthanide's 4f shell in the core, it uses pslibrary's PAW files with an added f projector. That projector was set by agreement with VASP, so a repeat in VASP isn't wholly independent. ", "notes": ["in cells 1, 2 and 3 the two interfaces together are rich in the semiconductor's anions, as the search could choose among a face's endings and add atoms; a real contact with fewer to draw on could have another barrier", "the chemical potentials given are in the middle of the range that the two crystals allow; the search could add or remove atoms at those, as if from a reservoir, and the interface energy includes what that gained; had the two crystals been their only source, with pure elements left over, the same cells would give about 0.9 J/m², or less if those elements reacted in turn", "in 2 of its 3 cells the two crystals have mixed, so the interface isn't abrupt: the barrier there is that of the mixed layer found, and not of the contact's own crystal and face, and the interface energy includes the heat of that reaction, as far as this thin cell and short search let it go"]}, "run_times": ["structure search with the learned potential PET-MAD, 3 runs (112 to 172 atoms): 493 to 576 s each on 16 vCPUs (AMD EPYC, Intel Xeon).", "r²SCAN relaxation in our DFT code, 3 runs (112 to 172 atoms): 182 to 215 s each on 16 vCPUs (AMD EPYC).", "r²SCAN single point in our DFT code (172 atoms): 1,770 s on 16 vCPUs (Intel Xeon).", "r²SCAN single point in our DFT code, 2 runs (112 to 170 atoms): 84 to 153 s each on 16 vCPUs (AMD EPYC)."]}